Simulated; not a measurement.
{"formula": "Sr7Hf(BO3)6", "space_group": "R-3", "property": "point defect", "of": {"defect": "Ni on Hf's site"}, "method": {"name": "r²SCAN supercell at one k-point, searched from several starting structures in PBEsol, relaxed in VASP, given its energies by single points in our DFT code, corrected for its size, and set against HSE06's band edges", "program": "VASP 6.6.1 for the supercells' structures, with our DFT code for their energies, our DFT code for the band edges and the permittivity, and pydefect 0.10.1 for the correction", "known_error": "Twenty-nine levels of Ti to Cu, nearly all in tetrahedral semiconductors, were 0.2 eV from measured ones on average, but both in gaps of over 3.5 eV were 0.8 too high; formation energies were 0.5 eV off for Schottky and Frenkel pairs, nearly all in halides, and a like calculation of neutral oxygen vacancies was 0.8 eV off. All those tests but the oxygen vacancies' had VASP's energies for the supercells, and not our DFT code's. The cells weren't relaxed again in our DFT code, which would usually change the energies only slightly. A capture's relaxation and emission peak are more sensitive to that."}, "notes": ["Charges from 0 to −4 were calculated, in a supercell of 64 atoms whose images lie 9.6 Å apart. There, at one mean-value k-point, away from Γ, VASP relaxed 25 defect structures with PBEsol, and then, with r²SCAN, the best at each charge that the defect held. A relaxation stops, often at its first step in the second functional, once it is predicted to gain under 4 meV more in the first or 8 meV in the second, and that gain is counted. One that runs out of steps may have up to 50 meV left. The size correction (after Kumagai and Oba) uses a static permittivity of 10.5 to 11.1 by axis.", "The remaining notes are on the crystal's structure and ground state.", "The gap in r²SCAN is typically 20 to 30% too narrow, by our tests."], "structure": {"cell": {"a": 12.497, "c": 9.413}, "sites": [["Sr", "3a", 0, 0, 0], ["Sr", "18f", 0.0406, 0.4628, 0.316], ["Hf", "3b", 0, 0, 0.5], ["B", "18f", 0.0553, 0.1988, 0.2429], ["O", "18f", 0.0067, 0.7428, 0.7992], ["O", "18f", 0.0399, 0.1561, 0.3844], ["O", "18f", 0.0475, 0.8669, 0.1581]], "relaxed_in": "r²SCAN", "starting_structure": "a calculated one from the Materials Cloud three-dimensional crystals database, as copied in the data set Massive Atomic Diversity"}, "values": {"host_band_gap_eV": 6.12, "stable_charges": [0, -1, -2, -3, -4], "further_charges_may_be_stable": true, "transition_levels": [{"charges": "0/-1", "above_valence_band_eV": 1.87, "below_conduction_band_eV": 4.26}, {"charges": "-1/-2", "above_valence_band_eV": 2.23, "below_conduction_band_eV": 3.89}, {"charges": "-2/-3", "above_valence_band_eV": 5.49, "below_conduction_band_eV": 0.63}, {"charges": "-3/-4", "above_valence_band_eV": 6.0, "below_conduction_band_eV": 0.12}], "formation_energy_with_fermi_level_at_valence_band_top_eV": {"0": 1.23, "-1": 3.09, "-2": 5.33, "-3": 10.81, "-4": 16.82}, "formation_energy_with_fermi_level_in_mid_gap_eV": -0.8, "growth_for_these_energies": {"favours_the_defect": "most", "chemical_potentials_from_elements_at_0_K_eV": {"Ni": -1.24, "Hf": -9.46}, "in_equilibrium_with": ["O₂ gas at 1000 K and 1 bar", "solid Sr₃(BO₃)₂ from the Materials Project", "solid NiO from the Materials Project", "solid SrB₂O₄ from the Materials Project"]}, "unpaired_electrons": {"0": 0, "-1": 1, "-2": 2, "-3": 1, "-4": 0}, "capture_of_a_carrier": {"charge_before": -1, "captures": "electron", "zero_phonon_line_eV": 3.89, "relaxation_energy_eV": 1.21, "mean_phonon_energy_meV": 80, "huang_rhys_factor": null, "classical_barrier_to_nonradiative_capture_eV": null, "emission_peak_if_radiative_eV": 2.68, "emission_width_at_300_K_eV": 0.77}}, "ground_state": {"method": "r²SCAN", "program": "our DFT code", "energy_above_hull_meV_per_atom": 0, "magnetic_order": "none"}, "notes_on_the_results": {"notes": ["Aligned by the mean electrostatic potential, HSE06's valence-band top lies 0.83 eV below r²SCAN's, and its conduction-band bottom 0.30 eV above r²SCAN's, whose gap is 4.99 eV with the supercell's settings. These values leave out spin–orbit coupling, which hardly changes the ground state's gap. Unless it is said below, a deep level stays put while those edges move, so its depth changes by that edge's shift.", "The formation energies and levels are from single points in our DFT code with r²SCAN, at the same k-point, on the structures that VASP relaxed: the perfect cell's and the defect's at charges of 0, −1, −2, −3 and −4. The elements' energies are our DFT code's too, as the chemical potentials are. The structures, the spins, the orbitals that decide which states count and the relaxation that follows a capture are VASP's. So are r²SCAN's own gap and band edges above, and the energy by which the perfect crystal traps a carrier, which therefore compares only roughly with the energies here.", "At a charge of −2, with two unpaired electrons and 85% of the atoms' spin on one Ni, it has 6 O at 2.12 Å, where Hf had 6 O at 2.07 Å. At a charge of −3, with one unpaired electron and 90% of the atoms' spin on one Ni, it has 4 O at 2.11 Å, where Hf had 6 O at 2.07 Å (of which 2 O are now 2.95 Å away), and 2 O atoms have moved 1.0 Å away from the defect's site. At a charge of −1, with one unpaired electron and 72% of the atoms' spin on one Ni, it has 6 O at 1.96 to 2.16 Å, where Hf had 6 O at 2.07 Å. At a charge of 0, it has 6 O at 1.94 Å, where Hf had 6 O at 2.07 Å. At a charge of −4, it has 2 O at 1.88 Å, where Hf had 6 O at 2.07 Å (of which 4 O are now 2.96 to 3.76 Å away), and lies 1.2 Å off the site, and 4 O atoms have moved 1.0 to 1.1 Å away from the defect's site.", "At a charge of −1 the defect can capture an electron from the conduction-band bottom, which frees 3.89 eV. The atoms then move, by 3.1 amu^½ Å in mass-weighted distance, and give 1.21 eV to phonons, so the emission peaks at 2.68 eV. Of that relaxation, 0.45 eV is the correction for the cell's size, mostly for the ions' polarisation beyond it. The motion and its forces are only those within the cell. By the forces that set off that motion, the phonons' mean energy is 80 meV. That makes the band 0.73 eV wide at half its height in the cold, and 0.77 eV at 300 K. The classical barrier to capture and the Huang–Rhys factor are too sensitive to the small forces that were left on the initial structure to be given. Any error in HSE06's gap passes into these energies. Stiff modes rule the phonons' mean energy, so a Huang–Rhys factor made from it would be a lower bound. This isn't the light of a transition within Ni's own d or f shells, which wasn't calculated. The electron is taken from its band's edge, though by this method it first traps itself in this crystal, by 0.88 eV, which would lower the zero-phonon line by as much. In our tests in GaN, this method's emission peaks were 0.15 to 0.9 eV too low.", "Where Ni has a partly filled d or f shell, its levels are less sure, since r²SCAN misplaces such a shell. No run was made at a positive charge, since the search stops where PBEsol shows no level of the defect's own for more holes, so such a state isn't ruled out. That near the conduction-band bottom, and at so high a charge, (−3/−4) may not lie in the gap at all, given the error of the correction for the cell's size.", "O₂ is taken as no richer than at 1000 K and 1 bar, and all else is at 0 K. With the Fermi level less than 3.46 eV below the conduction-band bottom its energy is below zero, so it would form until it had pushed the Fermi level back.", "The size correction reaches 3.2 eV, so the energy at a charge of −3 and −4 is less sure. The level (−3/−4) lies inside r²SCAN's own conduction band, and would leave the gap if it moved with that edge to HSE06's. By this method, the last electron at a charge of −3 and −4 is bound hardly more deeply, if at all, than one that traps itself in the perfect crystal, which gains 0.88 eV with its self-interaction avoided. So it may belong or pass to the host, and those charges may not be stable. Only the nearest neighbours are listed, so longer bonds may be left out. HSE06 often makes so wide a gap too narrow, by a few tenths of an eV or, in the widest, by over 2 eV, so levels may lie further from one edge or both than is given, and one just inside the true gap may be missed. The edges' error also passes into the formation energies of charged states, and of those with a shallow or localised carrier."]}, "run_times": {"this_property": ["Our DFT code, HSE06 single point with band energies (32 atoms, 3×3×3 k-mesh, bands at 1 k-point): 1.9 min on 16 vCPUs (AMD EPYC).", "Our DFT code, r²SCAN single point with band energies (32 atoms, 54 k-points, bands at 4 k-points): 10 s on 16 vCPUs (AMD EPYC).", "Our DFT code, r²SCAN DFPT Γ-point phonons, permittivity and Born charges with their ground state (32 atoms, 3×3×3 k-mesh, further k-points of its own for the field's response): 76 s on 16 vCPUs (AMD EPYC).", "pydefect, finite-size charge corrections, 28 runs: 2 to 3 s each on 4 vCPUs (AMD EPYC), summing to 68 s.", "Our DFT code, r²SCAN single point, 6 runs (64 atoms, 1 k-point): from 27 s to 71 s (spin-polarised, charged cell) on 4 vCPUs (Intel Xeon), summing to 4.5 min.", "Its runs, timed or not, include those on the perfect crystal, and any on an element, but not those behind its hull of competing phases."]}}